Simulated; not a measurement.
{"formula": "BiPO4", "space_group": "P2_1/m", "property": "electronic permittivity and Born charges", "method": {"name": "HSE06 perturbation theory, with the ions held, on the structure from r²SCAN", "program": "dft", "known_error": "In our tests of HSE06 on 19 crystals without moments, the electronic permittivity was typically 2% from the measured one, and at worst 35% too low."}, "notes": ["The indices and the reflectance, at normal incidence, hold well below the gap and above the vibrations, and the polarisability is by Clausius and Mossotti's relation. A single permittivity is a mean over directions, and the single index and the reflectance follow from the mean electronic permittivity. The principal indices are listed lowest first, and the birefringence is their spread.", "Tensors have x along a and y in the plane of a and b, and a Born tensor is that of the atom at its site's listed position, with a row for each direction of the field. An element's sites are numbered in the structure's order.", "The structure's stability wasn't tested in HSE06.", "The values leave out spin–orbit coupling.", "The remaining notes are on the crystal's structure and ground state.", "With spin–orbit coupling a gap in r²SCAN is usually too narrow, so it needn't be nearer the real one than the gap without."], "values": {"electronic_permittivity": 3.65, "refractive_index": 1.91, "principal_refractive_indices": [1.857, 1.896, 1.975], "birefringence": 0.119, "reflectance_below_the_gap": 0.098, "electronic_polarisability_Å3_per_formula_unit": 9.12, "electronic_permittivity_tensor": [[3.58, 0, 0.21], [0, 3.6, 0], [0.21, 0, 3.77]], "born_charges_e": [{"site": "Bi", "mean": 4.78, "tensor": [[4.28, 0, 0.63], [0, 5.11, 0], [0.38, 0, 4.95]]}, {"site": "P", "mean": 3.89, "tensor": [[4.06, 0, -0.09], [0, 3.42, 0], [0.91, 0, 4.2]]}, {"site": "O1", "mean": -2.14, "tensor": [[-2.76, 0, -0.28], [0, -0.94, 0], [-0.6, 0, -2.7]]}, {"site": "O2", "mean": -2.06, "tensor": [[-2.69, 0, 0.91], [0, -0.92, 0], [0.92, 0, -2.57]]}, {"site": "O3", "mean": -2.24, "tensor": [[-1.44, -0.19, -0.59], [-0.11, -3.34, -0.51], [-0.8, -0.42, -1.94]]}]}, "structure": {"cell": {"a": 4.729, "b": 7.104, "c": 4.883, "beta": 96.69}, "sites": [["Bi", "2e", 0.1628, 0.25, 0.1396], ["P", "2e", 0.6934, 0.25, 0.6258], ["O", "2e", 0.3676, 0.25, 0.6048], ["O", "2e", 0.764, 0.25, 0.3238], ["O", "4f", 0.174, 0.5801, 0.2095]], "relaxed_in": "r²SCAN", "starting_structure": "a measured one from the Crystallography Open Database"}, "ground_state": {"method": "r²SCAN", "program": "dft", "energy_above_hull_meV_per_atom": 0, "magnetic_order": "none"}, "notes_on_the_results": {"notes": ["The remaining notes are on the crystal's structure and ground state.", "Without spin–orbit coupling, a wide gap in r²SCAN of an oxide of Bi is typically within about 10% of the measured edge of absorption."]}, "run_times": {"this_property": ["HSE06 single point (12 atoms, 16 k-points): 9 s on 16 vCPUs (AMD EPYC).", "HSE06 DFPT permittivity and Born charges with their ground state, 2 runs (12 atoms): 3.5 min (16 k-points) and 5.3 min (60 k-points) on 16 vCPUs (AMD EPYC).", "Together these used 2.4 vCPU-hours."]}}